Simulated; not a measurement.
{"formula": "SrMg2BiSb", "space_group": "P3m1", "property": "dielectric response", "method": {"name": "r²SCAN perturbation theory for the field, and r²SCAN+rVV10 finite displacements for the vibrations, at 0 K", "program": "dft", "known_error": "In our tests against measurements, in r²SCAN, electronic permittivities of main-group and closed-shell compounds were typically 4% too high (65 crystals), and static ones under 20 were 4% off (85, mostly measured at room temperature)."}, "notes": ["In our tests on crystals that have gaps under 1.5 eV and no Pb or Bi, the electronic permittivity was up to 40% off.", "The indices and the reflectance, at normal incidence, hold well below the gap and above the vibrations, and the polarisability is by Clausius and Mossotti's relation. A single permittivity is a mean over directions, and the single index and the reflectance follow from the mean electronic permittivity. The principal indices are listed lowest first, and the birefringence is their spread.", "Tensors have x along a and y in the plane of a and b, and a Born tensor is that of the atom at its site's listed position, with a row for each direction of the field. An element's sites are numbered in the structure's order.", "The listed frequencies are harmonic, at Γ and transverse, with each degenerate set given once. Stability away from Γ wasn't calculated.", "The static permittivity is for a cell that keeps its shape, so it leaves out any part from a piezoelectric strain.", "The values leave out spin–orbit coupling.", "The remaining notes are on the crystal's structure and ground state.", "Without spin–orbit coupling, the gap in r²SCAN+rVV10 of a compound of Pb, Bi or Po can be far wider than the real one, as it is in PbTe and Bi₂Te₃.", "With spin–orbit coupling a gap in r²SCAN+rVV10 is usually too narrow, so it needn't be nearer the real one than the gap without."], "structure": {"cell": {"a": 4.753, "c": 7.875}, "sites": [["Sr", "1a", 0, 0, 0], ["Mg", "1b", "1/3", "2/3", 0.3668], ["Mg", "1c", "2/3", "1/3", 0.6203], ["Bi", "1b", "1/3", "2/3", 0.743], ["Sb", "1c", "2/3", "1/3", 0.2532]], "relaxed_in": "r²SCAN+rVV10", "starting_structure": "a calculated one from the Open Quantum Materials Database"}, "values": {"static_permittivity": 14.5, "electronic_permittivity": 9.28, "ionic_permittivity": 5.19, "refractive_index": 3.05, "principal_refractive_indices": [3.045, 3.047, 3.047], "birefringence": 0.002, "reflectance_below_the_gap": 0.256, "electronic_polarisability_Å3_per_formula_unit": 27.0, "static_permittivity_tensor": [[14.0, 0, 0], [0, 14.0, 0], [0, 0, 15.4]], "electronic_permittivity_tensor": [[9.29, 0, 0], [0, 9.29, 0], [0, 0, 9.27]], "born_charges_e": [{"site": "Sr", "mean": 2.47, "tensor": [[2.25, 0, 0], [0, 2.25, 0], [0, 0, 2.9]]}, {"site": "Mg1", "mean": 1.75, "tensor": [[1.79, 0, 0], [0, 1.79, 0], [0, 0, 1.67]]}, {"site": "Mg2", "mean": 1.69, "tensor": [[1.8, 0, 0], [0, 1.8, 0], [0, 0, 1.46]]}, {"site": "Bi", "mean": -2.82, "tensor": [[-2.83, 0, 0], [0, -2.83, 0], [0, 0, -2.8]]}, {"site": "Sb", "mean": -3.08, "tensor": [[-3.01, 0, 0], [0, -3.01, 0], [0, 0, -3.23]]}], "infrared_active_frequencies_cm-1": [67, 102, 104, 123, 210, 214, 228, 242], "permittivity_that_each_adds": [0.02, 1.37, 0.18, 1.51, 1.74, 0.01, 0.02, 0.33], "other_optical_frequencies_cm-1": [], "highest_polar_longitudinal_frequency_cm-1": 257}, "ground_state": {"method": "r²SCAN+rVV10", "program": "dft", "energy_above_hull_meV_per_atom": 2, "magnetic_order": "none"}, "notes_on_the_results": {"notes": ["Of the 5.19 that the ions add to the mean permittivity, 1.74 comes from the vibration at 210 cm⁻¹ (kinetic energy 86% Mg), 1.51 from that at 123 cm⁻¹ (63% Sr and 36% Sb) and 1.37 from that at 102 cm⁻¹ (78% Sr and 14% Sb). The polar vibrations' mean frequency, weighted by what each adds and taken over inverse squares, is 133 cm⁻¹.", "The lowest optical vibration's kinetic energy is 45% Sb and 43% Bi, and the highest one's 88% Mg."]}, "run_times": {"this_property": ["r²SCAN+rVV10 finite-difference Γ-point phonons with their ground state (5 atoms, 144 k-points): 27 s on 16 vCPUs (AMD EPYC).", "r²SCAN DFPT permittivity and Born charges with their ground state (5 atoms, 144 k-points, 847-point k-mesh for the density and further k-points of its own for the field's response): 1.7 min on 4 vCPUs (AMD EPYC).", "Together these used 14 vCPU-minutes."]}}